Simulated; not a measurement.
{"formula": "YCoAsH", "space_group": "P4/nmm", "property": "band gap", "method": {"name": "HSE06, without phonons or spin–orbit coupling", "program": "dft", "known_error": "In our tests HSE06 closed several narrow gaps, of up to 0.3 eV, and an optical one of 0.75 eV. A zero can also be false where the real crystal has a lower symmetry."}, "notes": ["The run keeps the crystal's symmetry, so it could miss a gap that needs orbitals or charges to order.", "The remaining notes are on the crystal's structure and ground state.", "r²SCAN can give a metal moments that are too large, or that the real one lacks, and can choose the wrong order.", "r²SCAN puts the magnetic metals Cr, Fe and Co too low in energy beside many of their compounds, so this crystal's energy above the hull may be too high."], "caution": "Some of these results are doubtful; see the notes after them.", "values": {"band_gap_eV": 0.0, "sizes_of_the_largest_moments_within_atomic_spheres_μB": {"Co": 1.28}}, "structure": {"origin_choice": 2, "cell": {"a": 3.915, "c": 7.261}, "sites": [["Y", "2c", 0.25, 0.25, 0.3315], ["Co", "2a", 0.75, 0.25, 0], ["As", "2c", 0.25, 0.25, 0.8272], ["H", "2b", 0.75, 0.25, 0.5]], "relaxed_in": "r²SCAN", "starting_structure": "a calculated one, made by putting other elements into a structure from the Materials Project or the Crystallography Open Database and relaxing it with the learned potential PET-OMat"}, "ground_state": {"method": "r²SCAN", "program": "dft", "energy_above_hull_meV_per_atom": 73, "band_gap_eV": 0.0, "magnetic_order": "ferromagnetic", "kind_of_order_is_decided_in_this_method": false}, "notes_on_the_results": {"notes": ["Neither spin has a gap at the Fermi level in HSE06.", "HSE06's run for the gap ends with other moments than the ground state's: the net moment per formula unit goes from 0.80 to 1.24 μB.", "The remaining notes are on the crystal's structure and ground state.", "The magnetic order is undecided, since the lowest states are too close to rank with confidence."]}, "run_times": {"this_property": ["HSE06 single point with band energies, 2 runs (8 atoms, 128 k-points, bands at 3 k-points, spin-polarised): 38 to 83 s each on 16 vCPUs (Intel Xeon).", "PBEsol+U single point, 2 runs (8 atoms, 32 k-points, spin-polarised): 5 to 7 s each on 4 vCPUs (Intel Xeon).", "PBEsol+U search for the lowest filling of the orbitals (8 atoms, 32 k-points, spin-polarised, light settings): 71 s on 4 vCPUs (Intel Xeon).", "Together these used 38 vCPU-minutes."]}}